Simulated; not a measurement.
{"formula": "W3Te4Se2", "space_group": "P3m1", "property": "infrared spectrum", "method": {"name": "r²SCAN+rVV10, from the harmonic vibrations at Γ and the Born charges, with the response to a field in r²SCAN", "program": "dft", "known_error": "In our tests of r²SCAN on 200 measured infrared and Raman lines of 41 crystals, half of the frequencies were within 1.6% and nine in ten within 7%, soft ones worst, but no intensity was compared with a measurement."}, "notes": ["By symmetry, the optical modes are 8A1 + 8E, seen in both Raman and infrared spectra.", "Only a few kinds of bond are examined in naming a mode's motion, so it may also stretch others.", "The lines are at their harmonic, transverse frequencies. Stability away from Γ wasn't calculated. Intensities are areas, averaged over directions and for a mole of the formula as it's written. A relative one has the largest as 100. Brackets give the direction of the field that is absorbed. Only the main shares of the kinetic energy are given.", "The remaining notes are on the crystal's structure and ground state.", "The ground state's two gaps alone don't show whether spin–orbit coupling has inverted the bands.", "With spin–orbit coupling a gap in r²SCAN+rVV10 is usually too narrow, unless the bands are inverted, so it needn't be nearer the real one than the gap without."], "caution": "Some of these results are doubtful; see the notes after them.", "values": {"infrared_active_lines": 16, "strongest_line_cm-1": 202, "its_intensity_km_per_mol": 200, "total_intensity_km_per_mol": 285, "highest_polar_longitudinal_frequency_cm-1": 293, "lines": [{"frequency_cm-1": 6, "symmetry": "E (⊥ c)", "relative_intensity": 0, "raman_active": true, "kinetic_energy": "W 48%, Te 26%, Se 25%"}, {"frequency_cm-1": 19, "symmetry": "E (⊥ c)", "relative_intensity": 0, "raman_active": true, "kinetic_energy": "Te 48%, W 44%"}, {"frequency_cm-1": 26, "symmetry": "A1 (∥ c)", "relative_intensity": 0, "raman_active": true, "kinetic_energy": "W 45%, Te 44%"}, {"frequency_cm-1": 30, "symmetry": "A1 (∥ c)", "relative_intensity": 0, "raman_active": true, "kinetic_energy": "W 48%, Te 30%, Se 22%"}, {"frequency_cm-1": 124, "symmetry": "E (⊥ c)", "relative_intensity": 0, "raman_active": true, "kinetic_energy": "Te 100%"}, {"frequency_cm-1": 125, "symmetry": "E (⊥ c)", "relative_intensity": 0, "raman_active": true, "kinetic_energy": "Te 100%"}, {"frequency_cm-1": 166, "symmetry": "E (⊥ c)", "relative_intensity": 0, "raman_active": true, "kinetic_energy": "Se 100%", "motion": "stretches W–Se"}, {"frequency_cm-1": 182, "symmetry": "A1 (∥ c)", "relative_intensity": 0, "raman_active": true, "kinetic_energy": "Te 100%", "motion": "stretches W–Te"}, {"frequency_cm-1": 184, "symmetry": "A1 (∥ c)", "relative_intensity": 0, "raman_active": true, "kinetic_energy": "Te 100%", "motion": "stretches W–Te"}, {"frequency_cm-1": 202, "symmetry": "E (⊥ c)", "relative_intensity": 23, "raman_active": true, "kinetic_energy": "W 58%, Te 42%", "motion": "stretches W–Te"}, {"frequency_cm-1": 202, "symmetry": "E (⊥ c)", "relative_intensity": 100, "raman_active": true, "kinetic_energy": "W 58%, Te 42%", "motion": "stretches W–Te"}, {"frequency_cm-1": 233, "symmetry": "E (⊥ c)", "relative_intensity": 10, "raman_active": true, "kinetic_energy": "Se 54%, W 46%", "motion": "stretches W–Se"}, {"frequency_cm-1": 248, "symmetry": "A1 (∥ c)", "relative_intensity": 0, "raman_active": true, "kinetic_energy": "Se 90%", "motion": "stretches W–Se"}, {"frequency_cm-1": 249, "symmetry": "A1 (∥ c)", "relative_intensity": 6, "raman_active": true, "kinetic_energy": "W 55%, Te 40%", "motion": "stretches W–Te"}, {"frequency_cm-1": 251, "symmetry": "A1 (∥ c)", "relative_intensity": 0, "raman_active": true, "kinetic_energy": "W 55%, Te 41%", "motion": "stretches W–Te"}, {"frequency_cm-1": 293, "symmetry": "A1 (∥ c)", "relative_intensity": 2, "raman_active": true, "kinetic_energy": "Se 54%, W 46%", "motion": "stretches W–Se"}]}, "structure": {"cell": {"a": 3.451, "c": 21.485}, "sites": [["W", "1a", 0, 0, 0], ["W", "1a", 0, 0, 0.348], ["W", "1b", "1/3", "2/3", 0.6652], ["Te", "1a", 0, 0, 0.5798], ["Te", "1a", 0, 0, 0.7506], ["Te", "1b", "1/3", "2/3", 0.0853], ["Te", "1b", "1/3", "2/3", 0.9146], ["Se", "1b", "1/3", "2/3", 0.2729], ["Se", "1b", "1/3", "2/3", 0.4232]], "relaxed_in": "r²SCAN+rVV10", "starting_structure": "a calculated one from the Alexandria database"}, "ground_state": {"method": "r²SCAN+rVV10", "program": "dft", "energy_above_hull_meV_per_atom": 61, "magnetic_order": "none"}, "notes_on_the_results": {"notes": ["The Born charges, as means over directions and each element's atoms, are −1.62 for W, 1.00 for Te and 0.43 for Se. A line's dipole needn't follow from the mean Born charges, since their principal values run from −2.61 to −0.66 for W and from 0.39 to 1.31 for Te.", "The lowest vibration at Γ, at 6 cm⁻¹, is too near zero to tell whether the crystal would distort.", "In this method a strain lowers the structure's energy, so it is mechanically unstable, and these values are for it undistorted.", "Spin–orbit coupling may invert the bands, and these values, which leave it out, could then be far off.", "The remaining notes are on the crystal's structure and ground state.", "In r²SCAN+rVV10, a gap as narrow as this crystal's is often half the real one, or less."]}, "run_times": {"this_property": ["r²SCAN+rVV10 finite-difference Γ-point phonons with their ground state (9 atoms, 225 k-points): 4.3 min on 16 vCPUs (Intel Xeon).", "r²SCAN DFPT permittivity and Born charges with their ground state (9 atoms, 225 k-points, further k-points of its own for the field's response): 70 s on 16 vCPUs (AMD EPYC).", "Together these used 87 vCPU-minutes."]}}